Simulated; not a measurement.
{"step": "CH3N(C)CH2CH2N(CH)CH3* → CH3N(C)CH2CH2NCH3* + CH*", "face": "NiAl(110)", "about": "Part of a network of reactions for the thermal atomic layer deposition of NiAl on itself. The slab was cut from the crystal at rev-vdW-DF2's lattice (a = 2.881 Å), and is 6.2 Å thick, with its lowest 50% of atoms held and Al and Ni outermost. In rev-vdW-DF2 it had the lowest surface energy of 8 endings of 5 low-index faces that aren't polar, each in its smallest cell, at chemical potentials midway between those of the film's equilibria with its two neighbouring solids. In rev-vdW-DF2's tests of this slab with Cl, CO and an adatom, a finer k-mesh than the energies' moved an energy of adsorption by up to 0.02 eV (1.2%), a wider cell (where the site was the same) by 0.01 eV (1.1%), and more held layers by 0.04 eV (2.9%), where the percentages are of those energies' mean size.", "method": "Plane-wave PAW DFT in our DFT code. rev-vdW-DF2 made the structures and vibrations, from starts that learned potentials proposed, and r²SCAN+rVV10, optB88-vdW and RPBE are single points on those structures. optB88-vdW is close kin to rev-vdW-DF2, so their agreement shows little, and RPBE has no dispersion, so it binds large fragments too weakly. A star marks what is adsorbed. Each fragment is alone in its cell on a clean face, where a film that grows is crowded and rough. Energies are electronic, with no zero-point energy unless they say so. The slab is Al32Ni32, with its lowest 32 atoms held, in a cell of 0.94 nm² by 25 Å, with a dipole correction. Its k-mesh is 2×2 shifted for structures and 3×3 for energies, which are extrapolated from a Gaussian smearing of 0.2 eV. Each energy had a search for lower electronic states. rev-vdW-DF2's also tested for a magnet, and the other methods have spin only where it found one. Wavenumbers are with the slab held still, so by the reduced mass the stretch of a bond to one of its atoms is too low, by up to about half where that atom is much the lighter. Reactants and products are each at their lowest found, and apart, from runs that aren't among those timed here. Atoms count as bonded within 1.22 times the sum of their covalent radii plus 0.1 Å, and hollows of different stacking aren't told apart.", "search": "The learned potential PET-MAD began 18 scans and 40 guesses with the bonds half made, and refined the lowest, which it also tried at 24 other places. Another learned potential climbed from 32 copies of the lowest tops. DFT tried 3 of the lowest paths, and a lower one may exist. Moves between sites and conformers are taken to be faster than the step. One calculator jumped between all these structures, which is the likely cause of any warning on its trajectory's energy.", "known_errors": ["Against 15 barriers of small molecules on Ru, Rh, Ir and NiAl, derived from measurements (three are those of functionals that match molecular beams, one of them RPBE), the mean absolute error was 0.41 eV (46% of the mean size) in rev-vdW-DF2, 0.50 (55%) in r²SCAN+rVV10, 0.35 (39%) in optB88-vdW and 0.16 (18%) in RPBE. On average rev-vdW-DF2 put the 7 from the gas 0.56 eV (77%) too low, the 5 splittings on the surface 0.29 eV (31%) too low and the 3 recombinations 0.28 eV (22%) too high. In rev-vdW-DF2, 29 differences between them of over 0.2 eV (0.87 on average) were 58% off, and 86% had the right sign. So rev-vdW-DF2 missed our pass mark (0.2 eV and 25%, with differences under 50% off and 85% right in sign). RPBE met it. Trends between faces are barely tested. No measured case had a halogen, a precursor or a large ligand, or was on Mo or a silicide.", "A random 162 steps were searched again on PET-MAD alone, about three times as hard and from another seed. In rev-vdW-DF2 its top was over 0.1 eV lower (about 14% of a typical barrier) in 24, and that much higher in 11. Only 10 of the lower ones were converged saddles that lead to the products, and those were at most 0.5 eV lower.", "As a test of the program alone, VASP made r²SCAN+rVV10 single points on the same structures for 1099 steps of smaller fragments without spin. Its barriers differed from our DFT code's by a mean 0.004 eV (0.6% of their mean size), and by at most 0.03."], "outcome": "The top is a saddle that was converged on DFT's forces, with a negative curvature along its mode. DFT relaxations from its two sides gave the structures before and after it. Those could stop at 0.05 eV/Å, so either may be a shelf and no true minimum.", "top_above_the_reactants_eV": {"rev-vdW-DF2": 0.72, "r²SCAN+rVV10": 0.75, "optB88-vdW": 0.72, "RPBE": 0.63, "range": "0.12 eV, 17% of their mean size (0.03 eV without RPBE)"}, "reaction_energy_eV": {"rev-vdW-DF2": -0.08, "r²SCAN+rVV10": -0.14, "optB88-vdW": -0.1, "RPBE": -0.05, "range": "0.09 eV, of values near zero (0.06 eV without RPBE)", "signs": "agree"}, "rates": {"about": "By transition-state theory, at kT/h over the highest in free energy of the top and the two sides, with no tunnelling, diffusion or count of equivalent paths. Where two fragments meet, a constant is per site, and is to be multiplied by both coverages. The adsorbate's atoms vibrate harmonically on a rigid slab, with imaginary modes and those under 50 cm⁻¹ raised to that, which understates the entropy of what is loosely bound.", "°C": [200, 300, 400], "forward": {"rev-vdW-DF2_zero_point_change_to_the_top_eV": -0.09, "rev-vdW-DF2_prefactor_over_the_top_at_300_°C_per_s": "1.4e+13", "log10_rate_constant_per_s": {"rev-vdW-DF2": [6.4, 7.6, 8.5], "r²SCAN+rVV10": [6.0, 7.4, 8.3], "optB88-vdW": [6.3, 7.6, 8.5], "RPBE": [7.4, 8.4, 9.2], "range": [1.4, 1.0, 0.9], "range_without_RPBE": [0.4, 0.2, 0.2]}}, "backward": {"rev-vdW-DF2_zero_point_change_to_the_top_eV": -0.01, "rev-vdW-DF2_prefactor_over_the_top_at_300_°C_per_s": "5.6e+12", "log10_rate_constant_per_s": {"rev-vdW-DF2": [4.3, 5.8, 6.9], "r²SCAN+rVV10": [3.4, 5.0, 6.2], "optB88-vdW": [4.0, 5.5, 6.6], "RPBE": [5.6, 6.8, 7.7], "range": [2.2, 1.8, 1.5], "range_without_RPBE": [0.9, 0.8, 0.7]}}}, "in_rev-vdW-DF2": {"apart": {"CH3N(C)CH2CH2N(CH)CH3*": "C to 2 Al and 2 Ni; N to 1 Al; C to 2 Al and 1 Ni", "CH*": "C to 2 Al and 2 Ni", "CH3N(C)CH2CH2NCH3*": "C to 2 Al and 2 Ni; N to 1 Al and 1 Ni"}, "along_the_path": {"before": {"eV_against_the_top_on_the_structures_mesh": -0.57, "parting_N13–C14_Å": 1.52, "bonded": "C to 2 Al and 2 Ni; N to 1 Al; C to 1 Al and 2 Ni"}, "top": {"eV_against_the_top_on_the_structures_mesh": 0.0, "parting_N13–C14_Å": 2.14, "bonded": "C to 2 Al and 2 Ni (×2); N to 1 Al"}, "after": {"eV_against_the_top_on_the_structures_mesh": -0.78, "parting_N13–C14_Å": 3.2, "bonded": "C to 2 Al and 2 Ni (×2); N to 1 Al and 1 Ni"}}, "at_the_top": {"bonds_to_the_slab_Å": {"C1–Ni(s)": [1.91, 1.91], "C1–Al(s)": [2.34, 2.35], "N13–Al(s)": [1.93], "C14–Ni(s)": [1.92, 1.92], "C14–Al(s)": [2.23, 2.38]}, "own_bonds_Å": {"C1–N2": 1.35, "N2–C3": 1.46, "N2–C7": 1.47, "C7–C10": 1.56, "C10–N13": 1.45, "N13–C16": 1.45}, "bader_charge_e": -2.02, "bader_charges_e": {"C1": -0.4, "N2": -1.08, "C3": 0.32, "C7": 0.33, "C10": 0.34, "N13": -1.16, "C14": -0.84, "C16": 0.33}, "work_function_eV": {"clean": 4.89, "with_it": 3.46}, "d_band_centre_of_the_bonded_atoms_when_clean_eV": -1.53, "largest_move_of_a_slab_atom_Å": 0.25, "wavenumbers_cm-1": "204i 78 97 123 129 150 191 198 243 254 261 278 317 388 456 470 475 509 525 637 655 807 852 912 924 943 1014 1052 1079 1081 1107 1147 1156 1234 1263 1298 1315 1334 1383 1391 1411 1419 1422 1426 1428 1446 2845 2866 2891 2900 2913 2939 2951 2956 2977 2994 3031", "structure_Å": "C1 0.00 0.00 1.10; N2 -0.08 0.09 2.44; C3 -0.92 -0.81 3.22; H4 -0.96 -1.78 2.71; H5 -0.51 -0.93 4.23; H6 -1.95 -0.42 3.30; C7 0.35 1.32 3.12; H8 1.32 1.61 2.69; H9 0.48 1.10 4.19; C10 -0.66 2.49 2.92; H11 -1.03 2.85 3.90; H12 -1.54 2.10 2.37; N13 -0.10 3.60 2.17; C14 -1.63 4.68 1.13; H15 -1.98 4.94 2.14; C16 0.64 4.52 3.00; H17 1.61 4.09 3.31; H18 0.85 5.45 2.45; H19 0.07 4.78 3.91; Al(s) 1.70 -1.18 0.00; Al(s) -1.69 1.13 -0.07; Ni(s) -0.84 -1.27 -0.06; Ni(s) 0.85 1.19 -0.13; Al(s) 0.06 3.53 0.25; Al(s) -3.34 5.84 -0.04; Ni(s) -0.81 5.93 -0.08; Ni(s) -2.53 3.47 -0.07"}}, "run_times": ["a search for a fragment's poses with the learned potential PET-MAD (83 atoms): 542 s on 16 vCPUs (AMD EPYC).", "a search for a step's saddles with the learned potential PET-MAD (83 atoms): 508 s on 16 vCPUs (AMD EPYC).", "rev-vdW-DF2 search for a saddle and its ends in our DFT code, with the learned potential PET-MAD choosing the steps (83 atoms): 702 s on 16 vCPUs (AMD EPYC).", "rev-vdW-DF2 relaxation of a slab in our DFT code (64 atoms): 23 s on 16 vCPUs (AMD EPYC).", "rev-vdW-DF2 single point on a slab in our DFT code, with a search for lower electronic states, 3 runs (64 to 83 atoms): 12 to 393 s each on 16 vCPUs (AMD EPYC, Intel Xeon).", "r²SCAN+rVV10 single point on a slab in our DFT code, with a search for lower electronic states, 2 runs (64 to 83 atoms): 68 to 229 s each on 16 vCPUs (AMD EPYC, Intel Xeon).", "optB88-vdW single point on a slab in our DFT code, with a search for lower electronic states, 2 runs (64 to 83 atoms): 25 to 40 s each on 16 vCPUs (AMD EPYC).", "RPBE single point on a slab in our DFT code, with a search for lower electronic states, 2 runs (64 to 83 atoms): 17 to 37 s each on 16 vCPUs (AMD EPYC, Intel Xeon).", "searches for saddles and their ends with a learned potential, and not DFT (83 atoms): 12 s on one shared H100.", "rev-vdW-DF2 force constants of an adsorbate by finite differences in our DFT code, 4 runs (83 atoms): 248 to 322 s each on 16 vCPUs (AMD EPYC)."]}